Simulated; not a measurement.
{"formula": "Tl2InPuBr8", "space_group": "P2/m", "property": "refractive index and optical absorption", "method": {"name": "r²SCAN+rVV10 by independent particles, moved to HSE06's gap, without excitons, local fields, phonons or spin–orbit coupling", "program": "dft", "known_error": "We have no test on magnets, and in our tests on 54 other crystals with direct gaps over 1.2 eV, it missed the refractive index measured below the gap by 3% on average."}, "notes": ["Spin–orbit coupling, which is left out, splits a partly filled f shell, and may change the gap and this spectrum markedly.", "The onsets share the error of HSE06's gap. We have no test on such magnets, and in our tests on four magnetic dioxides of actinides HSE06 missed the measured gap by 0.3 eV on average.", "Coordinates of k are in the reciprocal axes of the conventional cell.", "The remaining notes are on the crystal's structure and ground state.", "A partly filled 5f shell has several states in r²SCAN, and a calculation can end in one that is up to 0.1 eV per atom above the lowest, with another gap and another ranking of the magnetic orders.", "r²SCAN puts the filled 5f levels of plutonium too high and the empty ones too low, so the real gap may be much wider than r²SCAN's, as it was by 1.5 to 2 eV in our tests of three dioxides.", "With spin–orbit coupling a gap in r²SCAN+rVV10 is usually too narrow, so it needn't be nearer the real one than the gap without.", "r²SCAN+rVV10 can choose the wrong magnetic order, or give one to a crystal that really has none."], "caution": "Some of these results are doubtful; see the notes after them.", "structure": {"cell": {"a": 6.692, "b": 8.453, "c": 7.525, "beta": 90.57}, "sites": [["Tl", "2i", 0, 0.2369, 0], ["In", "1g", 0.5, 0, 0.5], ["Pu", "1h", 0.5, 0.5, 0.5], ["Br", "2m", 0.3176, 0, 0.198], ["Br", "2n", 0.2793, 0.5, 0.1766], ["Br", "4o", 0.252, 0.2388, 0.6225]], "relaxed_in": "r²SCAN+rVV10", "starting_structure": "a calculated one from the Alexandria database"}, "values": {"refractive_index_at_long_wavelengths": 1.92, "electronic_permittivity": 3.69, "refractive_index_at_589_nm": 1.97, "refractive_index_at_589_nm_by_polarisation": {"at 39° from a": 1.9, "along b": 1.97, "at 39° from c": 2.05}, "birefringence_at_long_wavelengths": 0.126, "birefringence_at_589_nm": 0.146, "abbe_number": 24, "onset_of_direct_absorption_at_1_per_μm_eV": 3.76, "onset_above_band_gap_eV": 1.16, "onset_of_direct_absorption_at_10_per_μm_eV": 4.51, "direct_absorption_at_589_nm_per_μm": 0, "efficiency_of_an_ideal_solar_cell_0.5_μm_thick_by_direct_absorption_percent": 1.0}, "ground_state": {"method": "r²SCAN+rVV10", "program": "dft", "energy_above_hull_meV_per_atom": 94, "magnetic_order": "ferromagnetic", "kind_of_order_is_decided_in_this_method": false}, "notes_on_the_results": {"notes": ["Every transition is moved up by 1.76 eV, which makes the least direct gap 2.82 eV, as in HSE06. The band gap in HSE06 is 2.60 eV, and without phonons nothing is absorbed between the two.", "The transition across r²SCAN+rVV10's least direct gap, at the zone-boundary point k = (0.5, 0, −0.5), is forbidden or nearly so: its Kane energy 2|p|²/m is under 0.01 eV. The first transition at that point whose mean Kane energy is 1 eV or more lies 1.74 eV higher.", "Direct absorption that is under 1 per μm, but can still matter in a thick piece, begins at the least direct gap of 2.82 eV.", "Some polarisation reaches 1 per μm at 3.54 eV, and at 3.88 eV all of them do, a spread of 0.34 eV. The first polarisation lies along b and the last along b, 0° apart. In between, the strongest absorption falls back to 1.1 per μm, at 3.67 eV.", "Up to 10 eV, the mean ε₂, smoothed by 0.1 eV, has peaks of 1.5 at 4.7 eV and 6.8 at 7.5 eV.", "Sunlight (AM1.5G) offers 5.1 mA/cm² above the band gap of 2.60 eV, of which a film 500 nm thick on a mirror, with no reflection at its front, absorbs 0.5 by direct transitions. With only the radiative loss of a perfect absorber with that gap, a film's efficiency would be 1.0%. That is as uncertain as the absorption near the edge.", "The shift exceeds the gap that it corrects, so the strength of the absorption near the edge is uncertain. Where that absorption is strong, the index is uncertain too, even at long wavelengths. In a magnet one shift for all transitions is crude, and those within an ion's own shell, which colour many such crystals, are missing. With Tl and Pu, spin–orbit coupling could lower the edge by anything from almost nothing to about 1.2 eV, and no value from this spectrum is corrected for that. If p, d or f levels of Tl and Pu form a band edge, spin–orbit coupling mixes them, which can brighten a weak or forbidden transition, though not one that parity forbids, and can shrink the spread between polarisations. r²SCAN+rVV10 misplaces the f levels of Pu, so the transitions from or to them are unreliable.", "The remaining notes are on the crystal's structure and ground state.", "The ground state's moments on plutonium are the spins alone, without the orbital moments that spin–orbit coupling brings. The real moments on plutonium, and their order, may be quite different, or they may vanish.", "The magnetic order is undecided, since the lowest states are too close to rank with confidence."]}, "run_times": {"this_property": ["HSE06 single point with band energies (12 atoms, 3×3×3 k-mesh, bands at 7 k-points, spin-polarised): 5.1 min on 16 vCPUs (Intel Xeon).", "HSE06 single point with band energies (12 atoms, 3×3×3 k-mesh, bands at 7 k-points, spin-polarised): 10 min on 32 vCPUs (AMD EPYC).", "PBEsol+U single point, 2 runs (12 atoms, 8 k-points, spin-polarised): 26 to 33 s each on 4 vCPUs (Intel Xeon).", "PBEsol+U search for the lowest filling of the orbitals (12 atoms, 8 k-points, spin-polarised, light settings): 2.0 min on 4 vCPUs (Intel Xeon).", "r²SCAN+rVV10 single point with independent-particle optics, 2 runs (12 atoms, 108 k-points, spin-polarised): 2.0 min (1 k-point for the optics, 33 empty bands) and 11 min (85 empty bands, k·p interpolation between the k-points) on 16 vCPUs (Intel Xeon).", "Together these used 10 vCPU-hours."]}}